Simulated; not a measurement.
{"formula": "K3Tm2BiSe6", "space_group": "C2/m", "property": "orbital make-up of the electronic states", "method": {"name": "r²SCAN+rVV10, with Löwdin's projections of the states", "program": "our DFT code", "known_error": "In our tests on 61 crystals, our DFT code and VASP agreed within 0.05 eV on a centre and 1 point on a share nine times in ten, but another choice of orbitals often changes a share by 10 to 60% of itself, and typically moves a centre by 0.1 eV, or by 0.3 for an early metal's d and 0.7 for a metal's p."}, "notes": ["Our DFT code projects the states on free atoms' orbitals, made orthogonal by Löwdin's method, and our own script averages over energy, so counts and shares are approximate.", "A shell's centre is the mean energy of the middle 80% of its filled states, over all its element's atoms, and its marks are the means around their 10% and 90% points. Its count includes its share of the bonds, so a formally empty shell has one too.", "Energies are from the valence-band top, and states are counted down to −17 eV. A shell may have gaps between its marks, so its centre is a mean and needn't be a level. Weight in a distant band can pull a mark far out, and the centre too.", "The shares of the highest filled and the lowest empty state are means over any states that are degenerate with them. Those within 0.3 eV can differ, since a flatter band nearby can outweigh that state.", "The rest of the states lies in shells that aren't named, such as most elements' outer s, or in no orbital, as between the atoms. Most metals' empty p shells aren't projected on, so their neighbours' counts and shares take in part of that weight.", "The d shell of Tm is wide enough to take in part of the neighbours' states, so its weight in the filled states can be too high.", "These states are calculated without spin–orbit coupling, which would split Bi 6p and Se 4p.", "The remaining notes are on the crystal's structure and ground state.", "Tm is calculated as trivalent, with its 4f electrons held in the core, so their moment and levels are left out. Its PAW file is pslibrary's, regenerated with an added f projector that was set by agreement with VASP.", "Tm's empty 4f level may really lie below the conduction band, and narrow the gap.", "Without spin–orbit coupling, the gap in r²SCAN+rVV10 of a compound of Pb, Bi or Po can be far wider than the real one, as it is in PbTe and Bi₂Te₃.", "With spin–orbit coupling a gap in r²SCAN+rVV10 is usually too narrow, so it needn't be nearer the real one than the gap without.", "The ground state's values with spin–orbit coupling are our DFT code's without it, plus the changes that VASP finds in r²SCAN, since our DFT code can't add it with our PAW files that hold 4f electrons in the core."], "caution": "The crystal's structure or ground state is in some doubt; see the notes after the results.", "structure": {"cell": {"a": 7.224, "b": 12.511, "c": 7.921, "beta": 107.7}, "sites": [["K", "2a", 0, 0, 0], ["K", "4g", 0, 0.3369, 0], ["Tm", "4h", 0, 0.1671, 0.5], ["Bi", "2d", 0, 0.5, 0.5], ["Se", "4i", 0.2247, 0, 0.7069], ["Se", "8j", 0.2415, 0.328, 0.7082]], "relaxed_in": "r²SCAN+rVV10", "starting_structure": "a calculated one from the Alexandria database"}, "values": {"filled_shells": {"K 3p": {"electrons_per_atom": 6.0, "centre_eV": -13.19, "lower_mark_eV": -13.4, "upper_mark_eV": -12.9}, "Tm 5d": {"electrons_per_atom": 1.8, "centre_eV": null, "lower_mark_eV": null, "upper_mark_eV": -0.9}, "Bi 6s": {"electrons_per_atom": 2.0, "centre_eV": -9.64, "lower_mark_eV": -12.7, "upper_mark_eV": -2.7}, "Bi 6p": {"electrons_per_atom": 2.2, "centre_eV": null, "lower_mark_eV": null, "upper_mark_eV": -1.9}, "Se 4p": {"electrons_per_atom": 4.9, "centre_eV": -1.56, "lower_mark_eV": -3.1, "upper_mark_eV": -0.5}}, "shares_within_0.3_eV_of_the_valence_band_top_percent": {"Se 4p": 85, "Bi 6s": 8, "Tm 5d": 5, "the rest": 2}, "shares_within_0.3_eV_of_the_conduction_band_bottom_percent": {"Tm 5d": 47, "Bi 6p": 18, "Se 4p": 12, "the rest": 23}, "shares_of_the_highest_filled_state_percent": {"Se 4p": 86, "Bi 6s": 8, "Tm 5d": 4, "the rest": 2}, "shares_of_the_lowest_empty_state_percent": {"Tm 5d": 64, "Se 4p": 7, "the rest": 28}}, "ground_state": {"method": "r²SCAN+rVV10", "program": "our DFT code", "energy_above_hull_meV_per_atom": 1, "magnetic_order_without_4f_moments": "none"}, "notes_on_the_results": {"notes": ["Part of Tm 5d lies far down, among the s bands, which pull its lower mark down to −11.6 eV, and can pull its centre too, which comes out at −2.92 eV, so neither is given as a value.", "Part of Bi 6p lies far down, among the s bands, which pull its lower mark down to −10.1 eV, and can pull its centre too, which comes out at −3.57 eV, so neither is given as a value.", "The highest energy at which K 3p holds most of the states is −13.07 eV, and the next band begins 0.10 eV above that.", "The remaining notes are on the crystal's structure and ground state.", "The ground state's band edges weren't searched for again with spin–orbit coupling, so its gap with that may be too wide."]}, "run_times": {"this_property": ["Our DFT code, r²SCAN+rVV10 single point with density of states (12 atoms, 4×4×4 k-mesh, 648-point k-mesh for the density of states): 63 s on 16 vCPUs (Intel Xeon)."]}}